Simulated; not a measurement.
{"formula": "KScSnF6", "space_group": "P3", "property": "spin–orbit splittings at the band edges", "method": {"name": "r²SCAN with spin–orbit coupling", "program": "dft", "known_error": "In our tests on 11 semiconductors with no atom heavier than tellurium, r²SCAN's split-off energies were typically 5% under the measured ones (in Carrier and Wei, arXiv:cond-mat/0403409), while its gaps are usually too narrow, and its spin splittings have had only one test against measurement (Sakano et al., arXiv:1205.3005)."}, "notes": ["The bands, and so the gap, were made self-consistent with spin–orbit coupling, with no atom moved.", "Coordinates of k are in the reciprocal axes of the conventional cell.", "The remaining notes are on the crystal's structure and ground state.", "The gap of a halide in r²SCAN is typically 25 to 35% too narrow, by our tests."], "values": {"r²SCAN_gap_without_the_coupling_eV": 4.92, "r²SCAN_gap_with_the_coupling_eV": 4.88, "valence_top_at": "near k = (0.67, −0.33, 0.48)", "conduction_bottom_at": "M", "valence_spin_splitting_meV": 4, "conduction_spin_splitting_meV": 0, "conduction_spin_splitting_coefficient_α_eV_Å": 0.12}, "structure": {"cell": {"a": 5.938, "c": 4.707}, "sites": [["K", "1a", 0, 0, 0], ["Sc", "1b", "1/3", "2/3", 0.3819], ["Sn", "1c", "2/3", "1/3", 0.4774], ["F", "3d", 0.1064, 0.7601, 0.5955], ["F", "3d", 0.4526, 0.0156, 0.1655]], "relaxed_in": "r²SCAN", "starting_structure": "a calculated one from the Alexandria database"}, "ground_state": {"method": "r²SCAN", "program": "dft", "energy_above_hull_meV_per_atom": 76, "magnetic_order": "none"}, "notes_on_the_results": {"notes": ["Without the coupling, neither edge is a threefold level that lies clear of the other bands, so no split-off energy is given.", "Spins at the valence edge: the band's two branches lie 3.6 meV apart. The edge is a valley away from the k-points at which time reversal makes them meet, so it has no linear coefficient.", "Spins at the conduction edge: the band's two branches lie within 1 meV of each other. Near M they part by 2αk, with a linear coefficient α of 0.12 eV Å roughly along [3 2 0], 0.06 roughly along [1 −3 3], and next to nothing at right angles to both. The spins mix Rashba's pattern with a radial one. Their component along any one axis makes up at most 82% of their squared length, with each direction of k weighted by its splitting squared. The points that are equivalent to it, or nearly, have other axes, and over them all the share is 40%. Rashba's pattern makes up 41% of the spins' squared length, with the same weights."]}, "run_times": {"this_property": ["r²SCAN+SOC single point with band energies (9 atoms, 80 k-points, with a search for the band edges over many further k-points): 23 s on 16 vCPUs (Intel Xeon)."]}}